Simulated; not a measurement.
{"formula": "Ba12Pd6Au", "space_group": "Im-3", "property": "magnetic moments under pressure", "method": {"name": "r²SCAN, from cells of slightly less and more volume with the shape and atoms relaxed, at 0 K", "program": "dft", "known_error": "In our tests of r²SCAN on three strongly magnetic metals, the net moment's fall with pressure was within 12% of the measured one in two of them, but three times too small in YFe₂, and in 29 crystals whose d ln m/d ln V was 1 or more, another meta-GGA found no magnetic order in half, and typically differed by a factor of two in the rest."}, "notes": ["The values leave out spin–orbit coupling."], "caution": "The crystal's structure or ground state is in some doubt; see the notes after the results.", "structure": {"cell": {"a": 11.426}, "sites": [["Ba", "24g", 0, 0.1818, 0.3121], ["Pd", "12e", 0.1204, 0, 0.5], ["Au", "2a", 0, 0, 0]], "relaxed_in": "r²SCAN", "starting_structure": "a calculated one from the Alexandria database"}, "values": {"log_moment_slope_with_log_volume": 0.36, "hydrostatic_bulk_modulus_GPa": 15.6}, "ground_state": {"method": "r²SCAN", "program": "dft", "energy_above_hull_meV_per_atom": 65, "magnetic_order": "ferromagnetic", "kind_of_order_is_decided_in_this_method": false}, "notes_on_the_results": {"notes": ["With 2% less and more volume (steps of 0.02 in ln V), and the shape and atoms relaxed, in the same magnetic order, the pressure changes by +0.32 and −0.30 GPa, which is a bulk modulus of 15.6 GPa.", "The integral of the spin density's size, which is 0.17 μB per atom, changes by −0.81% when squeezed and by +0.61% when stretched, so d ln m/d ln V is 0.36. The net moment changes by −0.036 and +0.024 μB per formula unit.", "The remaining notes are on the crystal's structure and ground state.", "The magnetic order is undecided, since a rougher run with opposed spins, which are slight within the atomic spheres, ended near or below parallel spins and wasn't followed up. DFT often gives a metal weak moments that the real one lacks, so this one's may not be real."]}, "run_times": {"this_property": ["r²SCAN relaxation in a fixed cell, 3 runs (19 atoms, 5×5×5 k-mesh, spin-polarised): from 43 s (2 steps) to 75 s (4 steps) on 16 vCPUs (Intel Xeon), summing to 3.1 min."]}}